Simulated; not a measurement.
{"formula": "NpI4", "space_group": "C2/c", "property": "refractive index and optical absorption", "method": {"name": "r²SCAN+rVV10 by independent particles, moved to HSE06's gap, without excitons, local fields, phonons or spin–orbit coupling", "program": "dft", "known_error": "We have no test on magnets, and in our tests on 54 other crystals with direct gaps over 1.2 eV, it missed the refractive index measured below the gap by 3% on average."}, "notes": ["Spin–orbit coupling, which is left out, splits a partly filled f shell, and may change the gap and this spectrum markedly.", "The onsets share the error of HSE06's gap. We have no test on such magnets, and in our tests on four magnetic dioxides of actinides HSE06 missed the measured gap by 0.3 eV on average.", "The remaining notes are on the crystal's structure and ground state.", "A partly filled 5f shell has several states in r²SCAN, and a calculation can end in one that is up to 0.1 eV per atom above the lowest, with another gap and another ranking of the magnetic orders.", "The ground state's moments on neptunium are the spins alone, without the orbital moments that spin–orbit coupling brings. The real moments on neptunium, and their order, may be quite different, or they may vanish.", "r²SCAN puts the filled 5f levels of neptunium too high and the empty ones too low, so the real gap may be much wider than r²SCAN's, as it was by 1.5 to 2 eV in our tests of three dioxides.", "r²SCAN+rVV10 can choose the wrong magnetic order, or give one to a crystal that really has none."], "caution": "The crystal's structure or ground state is in some doubt; see the notes after the results.", "values": {"refractive_index_at_long_wavelengths": 2.28, "electronic_permittivity": 5.21, "refractive_index_at_589_nm": 2.57, "refractive_index_at_589_nm_by_polarisation": {"at 33° from a": 2.41, "at 6° from b": 2.59, "at 34° from c": 2.72}, "birefringence_at_long_wavelengths": 0.158, "birefringence_at_589_nm": 0.307, "abbe_number": null, "onset_of_direct_absorption_at_1_per_μm_eV": 1.58, "onset_above_band_gap_eV": 0.05, "onset_of_direct_absorption_at_10_per_μm_eV": 2.26, "direct_absorption_at_589_nm_per_μm": 7.3, "efficiency_of_an_ideal_solar_cell_0.5_μm_thick_by_direct_absorption_percent": 28.7}, "structure": {"cell": {"a": 13.83, "b": 8.418, "c": 7.524, "beta": 90.66}, "sites": [["Np", "4e", 0, 0.1455, 0.25], ["I", "8f", 0.124, 0.1216, 0.9173], ["I", "8f", 0.1299, 0.3772, 0.401]], "relaxed_in": "r²SCAN+rVV10", "starting_structure": "a calculated one from the Alexandria database"}, "ground_state": {"method": "r²SCAN+rVV10", "program": "dft", "energy_above_hull_meV_per_atom": 28, "magnetic_order": "antiferromagnetic"}, "notes_on_the_results": {"notes": ["Every transition is moved up by 0.75 eV, which makes the least direct gap 1.55 eV, as in HSE06. The band gap in HSE06 is 1.53 eV, and without phonons nothing is absorbed between the two.", "The transition across r²SCAN+rVV10's least direct gap is weak: its Kane energy 2|p|²/m is 0.03 eV, as a mean over polarisations. The first transition at that point whose mean Kane energy is 1 eV or more lies 2.92 eV higher.", "Some polarisation reaches 1 per μm at 1.55 eV, and at 1.77 eV all of them do, a spread of 0.22 eV. The first polarisation lies at 12° from b and the last at 34° from c, 71° apart.", "Up to 9 eV, the mean ε₂, smoothed by 0.1 eV, has peaks of 2.5 at 3.2 eV, 4.3 at 5.0 eV and 6.2 at 8.0 eV.", "Light of 589 nm lies above the direct gap, so the index there is the real part of a complex one, which we haven't tested and which can change fast with the wavelength. The mean index doesn't rise from 656 nm to 486, where it is 2.54 and 2.33, so it has no Abbe number.", "Sunlight (AM1.5G) offers 28.0 mA/cm² above the band gap of 1.53 eV, of which a film 500 nm thick on a mirror, with no reflection at its front, absorbs 25.4. With only the radiative loss of a perfect absorber with that gap, a film's efficiency would be 28.7%.", "In a magnet one shift for all transitions is crude, and those within an ion's own shell, which colour many such crystals, are missing. Its magnetic order, with its orbitals, has less symmetry than the given structure, and so adds to any difference between polarisations. Domains, or warmth, would average that part out. Local fields would lower the index and the absorption most for light polarised perpendicular to its chains. With Np, spin–orbit coupling could lower the edge by anything from almost nothing to about 1.2 eV, and no value from this spectrum is corrected for that. If p, d or f levels of Np and I form a band edge, spin–orbit coupling mixes them, which can brighten a weak or forbidden transition, though not one that parity forbids, and can shrink the spread between polarisations. r²SCAN+rVV10 misplaces the f levels of Np, so the transitions from or to them are unreliable.", "The remaining notes are on the crystal's structure and ground state.", "The ground state's band edges weren't searched for again with spin–orbit coupling, so its gap with that may be too wide."]}, "run_times": {"this_property": ["HSE06 single point with band energies, 2 runs (20 atoms, 8 k-points, bands at 4 k-points, spin-polarised): 27 to 61 min each on 32 vCPUs (Intel Xeon).", "PBEsol+U single point, 2 runs (20 atoms, 4 k-points, spin-polarised): 21 to 23 min each on 4 vCPUs (Intel Xeon).", "PBEsol+U search for the lowest filling of the orbitals (20 atoms, 4 k-points, spin-polarised, light settings): 13 min on 4 vCPUs (Intel Xeon).", "r²SCAN+rVV10 single point with independent-particle optics, with its SCF unconverged, 2 runs (20 atoms, 60 k-points, spin-polarised): 7.4 min (1 k-point for the optics, 85 empty bands) and 14 min (192 empty bands) on 16 vCPUs (Intel Xeon).", "r²SCAN+rVV10 single point with independent-particle optics, 2 runs (20 atoms, 60 k-points, spin-polarised): 15 min (1 k-point for the optics, 85 empty bands) and 75 min (192 empty bands, k·p interpolation between the k-points) on 32 vCPUs (Intel Xeon).", "Together these used 105 vCPU-hours."]}}